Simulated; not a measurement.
{"series": "Adatoms at an A step (with a square microfacet) of Ru(0001)", "what_changes": "the adatom", "about": "These values are gathered from the members' own records, and the series may have further members that aren't given here. A pair of members is compared in the methods that have both. The methods disagree on it if two put it in opposite orders, each by more than any stated margin, and it's otherwise too close to tell if one is within that margin. Signs are counted likewise. A percentage is null where the mean size is within the margin. Agreement between methods doesn't show that they're right.", "quantities": [{"quantity": "barrier for hopping along the step's foot, in eV", "methods_and_checks": ["Plane-wave PAW in the DFT code. Sites and paths were searched on a learned potential that was corrected to each member's first method, and were converged in every semilocal one, while any hybrid's values are single points. The steps lie only four to six rows apart, and wider terraces weren't tried. That, the slab's thinness and its k-mesh can each move a small value by a large part of itself. A barrier for hopping is the highest saddle on the lowest route that was found from the adatom's lowest site to a copy of it, less that site's energy. Against 5 measured barriers along steps, r²SCAN+rVV10's median error is 35% (0.27 eV), and against 10 measured Ehrlich–Schwoebel barriers it is 0.15 eV (120% of their mean size), with 0.68 eV the worst. PBEsol's are 39% and 136%, and RPBE's 30% and 98%. Always guessing the median measured value would err by 18% and 0.05 eV (44%), so both miss our marks. It was noticed afterwards that one measured descent probably counts from a trap at the step's brink. Counted so, r²SCAN+rVV10's median error falls to 0.10 eV (85%), which still misses. Real steps have kinks, at which descent can be easier."], "members": [{"member": "Mg", "note": "Its own record lists a doubt.", "PBEsol": 0.287, "r²SCAN+rVV10": 0.295, "RPBE": 0.277}, {"member": "Al", "note": "Its own record lists a doubt.", "PBEsol": 0.658, "r²SCAN+rVV10": 0.681, "RPBE": 0.628}, {"member": "Ti", "note": "Its own record lists a doubt.", "PBEsol": 0.644, "r²SCAN+rVV10": 0.647, "RPBE": 0.601}, {"member": "Cr", "note": "Its own record lists a doubt.", "PBEsol": 0.71, "r²SCAN+rVV10": 0.495, "RPBE": 0.52}, {"member": "Mn", "note": "Its own record lists a doubt.", "PBEsol": 0.577, "r²SCAN+rVV10": 0.475, "RPBE": 0.464}, {"member": "Fe", "note": "Its own record lists a doubt.", "PBEsol": 0.791, "r²SCAN+rVV10": 0.649, "RPBE": 0.646}, {"member": "Co", "note": "Its own record lists a doubt.", "PBEsol": 0.925, "r²SCAN+rVV10": 0.695, "RPBE": 0.765}, {"member": "Ni", "note": "Its own record lists a doubt.", "PBEsol": 0.807, "r²SCAN+rVV10": 0.791, "RPBE": 0.686}, {"member": "Cu", "note": "Its own record lists a doubt.", "PBEsol": 0.55, "r²SCAN+rVV10": 0.538, "RPBE": 0.442}, {"member": "Zn", "note": "Its own record lists a doubt.", "PBEsol": 0.484, "r²SCAN+rVV10": 0.487, "RPBE": 0.396}, {"member": "Zr", "note": "Its own record lists a doubt.", "PBEsol": 0.569, "RPBE": 0.535}, {"member": "Nb", "note": "Its own record lists a doubt.", "PBEsol": 0.907, "r²SCAN+rVV10": 0.885, "RPBE": 0.835}, {"member": "Ru", "note": "Its own record lists a doubt.", "PBEsol": 1.25, "r²SCAN+rVV10": 1.007, "RPBE": 1.068}, {"member": "Rh", "note": "Its own record lists a doubt.", "PBEsol": 0.969, "r²SCAN+rVV10": 0.949, "RPBE": 0.83}, {"member": "Pd", "note": "Its own record lists a doubt.", "PBEsol": 0.604, "r²SCAN+rVV10": 0.568, "RPBE": 0.477}, {"member": "Ag", "note": "Its own record lists a doubt.", "PBEsol": 0.325, "r²SCAN+rVV10": 0.295, "RPBE": 0.227}, {"member": "In", "note": "Its own record lists a doubt.", "PBEsol": 0.402, "r²SCAN+rVV10": 0.406, "RPBE": 0.327}, {"member": "Sn", "note": "Its own record lists a doubt.", "PBEsol": 0.512, "r²SCAN+rVV10": 0.526, "RPBE": 0.443}, {"member": "Sb", "note": "Its own record lists a doubt.", "PBEsol": 0.605, "r²SCAN+rVV10": 0.615, "RPBE": 0.549}, {"member": "Hf", "note": "Its own record lists a doubt.", "PBEsol": 0.633, "r²SCAN+rVV10": 0.641, "RPBE": 0.595}, {"member": "Ta", "note": "Its own record lists a doubt.", "PBEsol": 0.971, "r²SCAN+rVV10": 0.966, "RPBE": 0.898}, {"member": "W", "note": "Its own record lists a doubt, and the adatom is only metastable on the surface.", "PBEsol": 1.244, "r²SCAN+rVV10": 1.224, "RPBE": 1.13}, {"member": "Ir", "note": "Its own record lists a doubt.", "PBEsol": 1.258, "r²SCAN+rVV10": 1.242, "RPBE": 1.113}, {"member": "Pt", "note": "Its own record lists a doubt.", "PBEsol": 0.831, "r²SCAN+rVV10": 0.793, "RPBE": 0.69}, {"member": "Au", "note": "Its own record lists a doubt.", "r²SCAN+rVV10": 0.421, "RPBE": 0.336}, {"member": "Bi", "note": "Its own record lists a doubt.", "PBEsol": 0.475, "r²SCAN+rVV10": 0.486}]}, {"quantity": "Ehrlich–Schwoebel barrier, by a hop, in eV", "methods_and_checks": ["Plane-wave PAW in the DFT code. Sites and paths were searched on a learned potential that was corrected to each member's first method, and were converged in every semilocal one, while any hybrid's values are single points. The steps lie only four to six rows apart, and wider terraces weren't tried. That, the slab's thinness and its k-mesh can each move a small value by a large part of itself. An Ehrlich–Schwoebel barrier is the descent's saddle less that of the terrace's hop. Against 5 measured barriers along steps, r²SCAN+rVV10's median error is 35% (0.27 eV), and against 10 measured Ehrlich–Schwoebel barriers it is 0.15 eV (120% of their mean size), with 0.68 eV the worst. PBEsol's are 39% and 136%, and RPBE's 30% and 98%. Always guessing the median measured value would err by 18% and 0.05 eV (44%), so both miss our marks. It was noticed afterwards that one measured descent probably counts from a trap at the step's brink. Counted so, r²SCAN+rVV10's median error falls to 0.10 eV (85%), which still misses. Real steps have kinks, at which descent can be easier."], "members": [{"member": "Mg", "note": "Its own record lists a doubt.", "PBEsol": 0.472, "r²SCAN+rVV10": 0.509, "RPBE": 0.393}, {"member": "Al", "note": "Its own record lists a doubt.", "PBEsol": 0.397, "r²SCAN+rVV10": 0.421, "RPBE": 0.328}, {"member": "Ti", "note": "Its own record lists a doubt."}, {"member": "Cr", "note": "Its own record lists a doubt.", "r²SCAN+rVV10": 0.473, "RPBE": 0.399}, {"member": "Mn", "note": "Its own record lists a doubt.", "PBEsol": 0.533, "r²SCAN+rVV10": 0.52, "RPBE": 0.423}, {"member": "Fe", "note": "Its own record lists a doubt.", "r²SCAN+rVV10": 0.653, "RPBE": 0.488}, {"member": "Co", "note": "Its own record lists a doubt.", "PBEsol": 0.543, "r²SCAN+rVV10": 0.481, "RPBE": 0.411}, {"member": "Ni", "note": "Its own record lists a doubt.", "PBEsol": 0.47, "r²SCAN+rVV10": 0.449, "RPBE": 0.359}, {"member": "Cu", "note": "Its own record lists a doubt.", "PBEsol": 0.385, "r²SCAN+rVV10": 0.422, "RPBE": 0.272}, {"member": "Zn", "note": "Its own record lists a doubt.", "PBEsol": 0.221, "r²SCAN+rVV10": 0.264, "RPBE": 0.12}, {"member": "Zr", "note": "Its own record lists a doubt."}, {"member": "Nb", "note": "Its own record lists a doubt."}, {"member": "Mo", "note": "Its own record lists a doubt.", "r²SCAN+rVV10": 0.773, "RPBE": 0.696}, {"member": "Ru", "note": "Its own record lists a doubt.", "r²SCAN+rVV10": 0.573, "RPBE": 0.405}, {"member": "Rh", "note": "Its own record lists a doubt.", "PBEsol": 0.44, "r²SCAN+rVV10": 0.453, "RPBE": 0.327}, {"member": "Pd", "note": "Its own record lists a doubt.", "PBEsol": 0.468, "RPBE": 0.343}, {"member": "Ag", "note": "Its own record lists a doubt.", "PBEsol": 0.348, "r²SCAN+rVV10": 0.399, "RPBE": 0.231}, {"member": "In", "note": "Its own record lists a doubt.", "PBEsol": 0.273, "r²SCAN+rVV10": 0.309, "RPBE": 0.209}, {"member": "Sn", "note": "Its own record lists a doubt.", "PBEsol": 0.419, "r²SCAN+rVV10": 0.435, "RPBE": 0.332}, {"member": "Sb", "note": "Its own record lists a doubt.", "PBEsol": 0.378, "r²SCAN+rVV10": 0.378, "RPBE": 0.267}, {"member": "Hf", "note": "Its own record lists a doubt."}, {"member": "Ta", "note": "Its own record lists a doubt."}, {"member": "W", "note": "Its own record lists a doubt, and the adatom is only metastable on the surface."}, {"member": "Ir", "note": "Its own record lists a doubt.", "PBEsol": 0.322, "r²SCAN+rVV10": 0.366, "RPBE": 0.191}, {"member": "Pt", "note": "Its own record lists a doubt.", "PBEsol": 0.254, "r²SCAN+rVV10": 0.268, "RPBE": 0.126}, {"member": "Au", "note": "Its own record lists a doubt.", "PBEsol": 0.132, "r²SCAN+rVV10": 0.167, "RPBE": 0.008}, {"member": "Bi", "note": "Its own record lists a doubt.", "PBEsol": 0.401, "r²SCAN+rVV10": 0.404, "RPBE": 0.287}]}, {"quantity": "energy at the step's foot, from the terrace, in eV", "methods_and_checks": ["Plane-wave PAW in the DFT code. Sites and paths were searched on a learned potential that was corrected to each member's first method, and were converged in every semilocal one, while any hybrid's values are single points. The steps lie only four to six rows apart, and wider terraces weren't tried. That, the slab's thinness and its k-mesh can each move a small value by a large part of itself. It is negative where the step's foot binds the adatom more strongly than the terrace does. It wasn't checked against measurements."], "members": [{"member": "Mg", "note": "Its own record lists a doubt.", "PBEsol": -0.809, "r²SCAN+rVV10": -0.803, "RPBE": -0.743}, {"member": "Al", "note": "Its own record lists a doubt.", "PBEsol": -1.212, "r²SCAN+rVV10": -1.195, "RPBE": -1.087}, {"member": "Ti", "note": "Its own record lists a doubt."}, {"member": "Cr", "note": "Its own record lists a doubt.", "r²SCAN+rVV10": -0.951, "RPBE": -0.877}, {"member": "Mn", "note": "Its own record lists a doubt.", "r²SCAN+rVV10": -0.926, "RPBE": -0.837}, {"member": "Fe", "note": "Its own record lists a doubt."}, {"member": "Co", "note": "Its own record lists a doubt.", "PBEsol": -0.987, "RPBE": -0.828}, {"member": "Ni", "note": "Its own record lists a doubt.", "PBEsol": -0.974, "r²SCAN+rVV10": -0.953, "RPBE": -0.806}, {"member": "Cu", "note": "Its own record lists a doubt.", "PBEsol": -0.871, "r²SCAN+rVV10": -0.86, "RPBE": -0.695}, {"member": "Zn", "note": "Its own record lists a doubt.", "PBEsol": -0.885, "r²SCAN+rVV10": -0.894, "RPBE": -0.716}, {"member": "Zr", "note": "Its own record lists a doubt."}, {"member": "Nb", "note": "Its own record lists a doubt."}, {"member": "Mo", "note": "Its own record lists a doubt."}, {"member": "Ru", "note": "Its own record lists a doubt.", "PBEsol": -1.194, "r²SCAN+rVV10": -1.152, "RPBE": -0.955}, {"member": "Rh", "note": "Its own record lists a doubt.", "r²SCAN+rVV10": -1.124, "RPBE": -0.936}, {"member": "Pd", "note": "Its own record lists a doubt.", "PBEsol": -1.025, "RPBE": -0.795}, {"member": "Ag", "note": "Its own record lists a doubt.", "PBEsol": -0.7, "r²SCAN+rVV10": -0.671, "RPBE": -0.482}, {"member": "In", "note": "Its own record lists a doubt.", "PBEsol": -0.961, "r²SCAN+rVV10": -0.972, "RPBE": -0.738}, {"member": "Sn", "note": "Its own record lists a doubt.", "r²SCAN+rVV10": -1.089, "RPBE": -0.893}, {"member": "Sb", "note": "Its own record lists a doubt.", "PBEsol": -1.104, "r²SCAN+rVV10": -1.075, "RPBE": -0.912}, {"member": "Hf", "note": "Its own record lists a doubt."}, {"member": "Ta", "note": "Its own record lists a doubt."}, {"member": "W", "note": "Its own record lists a doubt, and the adatom is only metastable on the surface."}, {"member": "Ir", "note": "Its own record lists a doubt.", "PBEsol": -1.35, "r²SCAN+rVV10": -1.296, "RPBE": -1.076}, {"member": "Pt", "note": "Its own record lists a doubt.", "PBEsol": -1.244, "r²SCAN+rVV10": -1.197, "RPBE": -0.976}, {"member": "Au", "note": "Its own record lists a doubt.", "PBEsol": -0.874, "r²SCAN+rVV10": -0.836, "RPBE": -0.597}, {"member": "Bi", "note": "Its own record lists a doubt.", "PBEsol": -1.026, "r²SCAN+rVV10": -1.002, "RPBE": -0.847}]}, {"quantity": "adsorption energy at the step's foot, in eV", "methods_and_checks": ["Plane-wave PAW in the DFT code. Sites and paths were searched on a learned potential that was corrected to each member's first method, and were converged in every semilocal one, while any hybrid's values are single points. The steps lie only four to six rows apart, and wider terraces weren't tried. That, the slab's thinness and its k-mesh can each move a small value by a large part of itself. An adsorption energy is from the clean slab and the free atom, and is negative where the atom binds. Against 26 measured adsorption energies of metal atoms, nearly all on metals, r²SCAN+rVV10's median error is 26% (0.53 eV; always guessing the measured median gives 15%), and it binds too strongly in 21. That misses our mark of 10%."], "members": [{"member": "Mg", "note": "Its own record lists a doubt.", "PBEsol": -3.292, "r²SCAN+rVV10": -3.399, "RPBE": -2.617}, {"member": "Al", "note": "Its own record lists a doubt.", "PBEsol": -5.625, "r²SCAN+rVV10": -5.61, "RPBE": -4.744}, {"member": "Ti", "note": "Its own record lists a doubt.", "PBEsol": -7.501, "r²SCAN+rVV10": -6.629, "RPBE": -6.272}, {"member": "Cr", "note": "Its own record lists a doubt.", "PBEsol": -4.607, "r²SCAN+rVV10": -4.039, "RPBE": -3.554}, {"member": "Mn", "note": "Its own record lists a doubt.", "PBEsol": -4.839, "r²SCAN+rVV10": -4.442, "RPBE": -3.758}, {"member": "Fe", "note": "Its own record lists a doubt.", "PBEsol": -5.743, "r²SCAN+rVV10": -5.178, "RPBE": -4.445}, {"member": "Co", "note": "Its own record lists a doubt.", "PBEsol": -5.707, "r²SCAN+rVV10": -4.939, "RPBE": -4.287}, {"member": "Ni", "note": "Its own record lists a doubt.", "PBEsol": -5.662, "r²SCAN+rVV10": -4.951, "RPBE": -4.362}, {"member": "Cu", "note": "Its own record lists a doubt.", "PBEsol": -4.394, "r²SCAN+rVV10": -4.418, "RPBE": -3.392}, {"member": "Zn", "note": "Its own record lists a doubt.", "PBEsol": -2.765, "r²SCAN+rVV10": -2.876, "RPBE": -1.858}, {"member": "Zr", "note": "Its own record lists a doubt.", "PBEsol": -8.738, "r²SCAN+rVV10": -8.011, "RPBE": -7.36}, {"member": "Nb", "note": "Its own record lists a doubt.", "PBEsol": -8.586, "r²SCAN+rVV10": -7.755, "RPBE": -7.155}, {"member": "Mo", "note": "Its own record lists a doubt.", "PBEsol": -7.073}, {"member": "Ru", "note": "Its own record lists a doubt.", "PBEsol": -7.396, "r²SCAN+rVV10": -6.344, "RPBE": -5.701}, {"member": "Rh", "note": "Its own record lists a doubt.", "PBEsol": -6.878, "r²SCAN+rVV10": -6.024, "RPBE": -5.302}, {"member": "Pd", "note": "Its own record lists a doubt.", "PBEsol": -5.056, "r²SCAN+rVV10": -5.023, "RPBE": -3.788}, {"member": "Ag", "note": "Its own record lists a doubt.", "PBEsol": -3.553, "r²SCAN+rVV10": -3.593, "RPBE": -2.54}, {"member": "In", "note": "Its own record lists a doubt.", "PBEsol": -4.463, "r²SCAN+rVV10": -4.486, "RPBE": -3.437}, {"member": "Sn", "note": "Its own record lists a doubt.", "PBEsol": -5.875, "r²SCAN+rVV10": -5.795, "RPBE": -4.766}, {"member": "Sb", "note": "Its own record lists a doubt.", "PBEsol": -5.948, "r²SCAN+rVV10": -5.732, "RPBE": -4.783}, {"member": "Hf", "note": "Its own record lists a doubt.", "PBEsol": -8.824, "r²SCAN+rVV10": -8.493, "RPBE": -7.412}, {"member": "Ta", "note": "Its own record lists a doubt.", "PBEsol": -9.661, "r²SCAN+rVV10": -9.071, "RPBE": -8.08}, {"member": "W", "note": "Its own record lists a doubt, and the adatom is only metastable on the surface.", "PBEsol": -8.74, "r²SCAN+rVV10": -7.878, "RPBE": -7.188}, {"member": "Ir", "note": "Its own record lists a doubt.", "PBEsol": -8.199, "r²SCAN+rVV10": -7.403, "RPBE": -6.477}, {"member": "Pt", "note": "Its own record lists a doubt.", "PBEsol": -7.005, "r²SCAN+rVV10": -6.716, "RPBE": -5.545}, {"member": "Au", "note": "Its own record lists a doubt.", "PBEsol": -4.438, "r²SCAN+rVV10": -4.494, "RPBE": -3.258}, {"member": "Bi", "note": "Its own record lists a doubt.", "PBEsol": -5.517, "r²SCAN+rVV10": -5.228, "RPBE": -4.373}], "agreement": {"margin": 0.02, "all methods": {"on_each_member's_sign": {"agree": 26, "disagree": 0}, "on_each_pair's_order": {"agree": 304, "disagree": 19, "too_close_to_tell": 2}}, "r²SCAN+rVV10 against PBEsol": {"on_each_member's_sign": {"agree": 26, "disagree": 0}, "on_each_pair's_order": {"agree": 306, "disagree": 16, "too_close_to_tell": 3}, "mean_difference": 0.403, "mean_absolute_difference_as_percent_of_the_mean_size": 7.0, "mean_absolute_difference_in_changes_between_members_as_percent_of_their_mean_size": 20.0}, "RPBE against PBEsol": {"on_each_member's_sign": {"agree": 26, "disagree": 0}, "on_each_pair's_order": {"agree": 315, "disagree": 7, "too_close_to_tell": 3}, "mean_difference": 1.25, "mean_absolute_difference_as_percent_of_the_mean_size": 20.5, "mean_absolute_difference_in_changes_between_members_as_percent_of_their_mean_size": 14.0}}}, {"quantity": "Ehrlich–Schwoebel barrier, by exchange, in eV", "methods_and_checks": ["Plane-wave PAW in the DFT code. Sites and paths were searched on a learned potential that was corrected to each member's first method, and were converged in every semilocal one, while any hybrid's values are single points. The steps lie only four to six rows apart, and wider terraces weren't tried. That, the slab's thinness and its k-mesh can each move a small value by a large part of itself. An Ehrlich–Schwoebel barrier is the descent's saddle less that of the terrace's hop. Against 5 measured barriers along steps, r²SCAN+rVV10's median error is 35% (0.27 eV), and against 10 measured Ehrlich–Schwoebel barriers it is 0.15 eV (120% of their mean size), with 0.68 eV the worst. PBEsol's are 39% and 136%, and RPBE's 30% and 98%. Always guessing the median measured value would err by 18% and 0.05 eV (44%), so both miss our marks. It was noticed afterwards that one measured descent probably counts from a trap at the step's brink. Counted so, r²SCAN+rVV10's median error falls to 0.10 eV (85%), which still misses. Real steps have kinks, at which descent can be easier."], "members": [{"member": "Al", "note": "Its own record lists a doubt.", "PBEsol": 0.642, "r²SCAN+rVV10": 0.579, "RPBE": 0.492}, {"member": "Ti", "note": "Its own record lists a doubt."}, {"member": "Cr", "note": "Its own record lists a doubt.", "r²SCAN+rVV10": 0.709, "RPBE": 0.444}, {"member": "Mn", "note": "Its own record lists a doubt.", "PBEsol": 0.688, "r²SCAN+rVV10": 0.942, "RPBE": 0.739}, {"member": "Fe", "note": "Its own record lists a doubt.", "r²SCAN+rVV10": 0.689, "RPBE": 0.566}, {"member": "Co", "note": "Its own record lists a doubt.", "PBEsol": 0.521, "r²SCAN+rVV10": 0.621, "RPBE": 0.525}, {"member": "Ni", "note": "Its own record lists a doubt.", "PBEsol": 0.652, "RPBE": 0.61}, {"member": "Zr", "note": "Its own record lists a doubt."}, {"member": "Nb", "note": "Its own record lists a doubt."}, {"member": "Mo", "note": "Its own record lists a doubt.", "r²SCAN+rVV10": 0.095, "RPBE": 0.091}, {"member": "Ru", "note": "Its own record lists a doubt.", "r²SCAN+rVV10": 0.113, "RPBE": 0.047}, {"member": "Rh", "note": "Its own record lists a doubt.", "PBEsol": 0.257, "r²SCAN+rVV10": 0.215, "RPBE": 0.256}, {"member": "Pd", "note": "Its own record lists a doubt.", "PBEsol": 0.793, "r²SCAN+rVV10": 0.721, "RPBE": 0.764}, {"member": "Sn", "note": "Its own record lists a doubt.", "PBEsol": 0.916, "r²SCAN+rVV10": 0.85, "RPBE": 0.838}, {"member": "Sb", "note": "Its own record lists a doubt.", "PBEsol": 0.822, "r²SCAN+rVV10": 0.764, "RPBE": 0.715}, {"member": "Hf", "note": "Its own record lists a doubt."}, {"member": "Ta", "note": "Its own record lists a doubt."}, {"member": "W", "note": "Its own record lists a doubt, and the adatom is only metastable on the surface."}, {"member": "Ir", "note": "Its own record lists a doubt.", "PBEsol": -0.085, "r²SCAN+rVV10": -0.12, "RPBE": -0.077}, {"member": "Pt", "note": "Its own record lists a doubt.", "PBEsol": 0.352, "r²SCAN+rVV10": 0.293, "RPBE": 0.346}]}]}